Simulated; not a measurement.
{"formula": "CaYCuS3", "space_group": "P2_1/m", "property": "Bader charges", "method": {"name": "r²SCAN, with Bader's analysis of the density", "program": "our DFT code", "known_error": "In our tests on over 100 crystals, our DFT code's and VASP's mean charges of an element differed by 0.01 e in the median, and by about 0.3 e at most, in perchlorates, where our DFT code's match a calculation with all the electrons."}, "notes": ["Sites are numbered by element in the order of the structure's list, and are given only where an element's atoms differ by 0.05 e or more.", "A Bader charge is not an oxidation state: in a salt it's usually smaller, and in an alloy it also counts how the atoms share the space.", "Our own script averages the atoms' charges, and gives any maximum of the density on a bond between two like atoms of a non-metal or metalloid to those atoms.", "The remaining notes are on the crystal's structure and ground state.", "r²SCAN puts Cu's and Ag's filled d levels too high, so such a compound's gap is typically 0.6 to 1.1 eV too narrow, and can close."], "caution": "The crystal's structure or ground state is in some doubt; see the notes after the results.", "values": {"mean_charges_e": {"Ca": 1.55, "Y": 2.0, "Cu": 0.38, "S": -1.31}, "charges_of_unlike_sites_e": {"S1": -1.34, "S2": -1.43, "S3": -1.15}, "mean_basin_volumes_Å3": {"Ca": 13.7, "Y": 14.1, "Cu": 12.7, "S": 29.1}}, "structure": {"cell": {"a": 8.017, "b": 3.842, "c": 8.484, "beta": 102.08}, "sites": [["Ca", "2e", 0.1822, 0.25, 0.2336], ["Y", "2e", 0.6706, 0.25, 0.1736], ["Cu", "2e", 0.0844, 0.25, 0.5832], ["S", "2e", 0.0976, 0.25, 0.8603], ["S", "2e", 0.575, 0.25, 0.8379], ["S", "2e", 0.7796, 0.25, 0.4965]], "relaxed_in": "r²SCAN", "starting_structure": "a calculated one from the Open Quantum Materials Database"}, "ground_state": {"method": "r²SCAN", "program": "our DFT code", "energy_above_hull_meV_per_atom": 15, "magnetic_order": "none"}, "notes_on_the_results": {"notes": ["The remaining notes are on the crystal's structure and ground state.", "The crystal lies 15 meV per atom above another structure of this formula, one from OQMD in space group Pnma."]}, "run_times": {"this_property": ["Our DFT code, r²SCAN single point with Bader charges (12 atoms, 150 k-points): 27 s on 4 vCPUs (AMD EPYC)."]}}